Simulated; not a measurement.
{"formula": "C3H12CuN2O9S", "space_group": "P-1", "property": "band gap", "method": {"name": "HSE06, without phonons or spin–orbit coupling", "program": "dft", "known_error": "In our tests on nine magnetic oxides of copper, HSE06's gap was always wider than the measured one, by 1.4 eV on average."}, "notes": ["The least direct gap is taken within one spin.", "Excitations within a partly filled d shell can absorb light far below this gap.", "Coordinates of k are in the reciprocal axes of the conventional cell.", "The remaining notes are on the crystal's structure and ground state.", "r²SCAN binds monovalent Cu in oxides too weakly against divalent Cu and the metal, by about 0.1 eV for each Cu atom in our test against measurement. So it makes Cu₂O unstable against CuO and Cu, though the real one is stable.", "r²SCAN+rVV10 can choose the wrong magnetic order, or give one to a crystal that really has none."], "caution": "The crystal's structure or ground state is in some doubt; see the notes after the results.", "values": {"band_gap_eV": 4.29, "gap_type": "indirect, but nearly direct", "valence_top_at": "zone-boundary point k = (0, 0.5, 0)", "conduction_bottom_at": "zone-boundary point k = (0.5, 0, 0)", "least_direct_gap_eV": 4.31, "least_direct_gap_at": "zone-boundary point k = (0, 0.5, 0)", "sizes_of_the_largest_moments_within_atomic_spheres_μB": {"Cu": 0.79}}, "structure": {"cell": {"a": 6.73, "b": 7.064, "c": 12.169, "alpha": 79.24, "beta": 77.63, "gamma": 63.52}, "sites": [["N", "2i", 0.1721, 0.3818, 0.1292], ["N", "2i", 0.4352, 0.267, 0.8543], ["H", "2i", 0.1067, 0.328, 0.0806], ["H", "2i", 0.1254, 0.7076, 0.6458], ["H", "2i", 0.1402, 0.594, 0.5426], ["H", "2i", 0.1009, 0.7439, 0.2441], ["H", "2i", 0.2627, 0.2457, 0.5583], ["H", "2i", 0.2557, 0.2843, 0.193], ["H", "2i", 0.3504, 0.301, 0.4339], ["H", "2i", 0.3377, 0.9868, 0.3638], ["H", "2i", 0.3566, 0.5129, 0.2361], ["H", "2i", 0.3572, 0.4087, 0.8089], ["H", "2i", 0.3614, 0.1645, 0.8786], ["H", "2i", 0.4157, 0.7757, 0.442], ["Cu", "1a", 0, 0, 0], ["Cu", "1b", 0, 0, 0.5], ["C", "2i", 0.1588, 0.5761, 0.1062], ["C", "2i", 0.2466, 0.6483, 0.186], ["C", "2i", 0.3578, 0.7908, 0.1286], ["O", "2i", 0.0441, 0.7218, 0.5829], ["O", "2i", 0.0716, 0.6963, 0.0226], ["O", "2i", 0.1837, 0.0526, 0.6373], ["O", "2i", 0.2418, 0.9867, 0.8337], ["O", "2i", 0.2551, 0.9606, 0.07], ["O", "2i", 0.2659, 0.703, 0.738], ["O", "2i", 0.2892, 0.8741, 0.4013], ["O", "2i", 0.3219, 0.3436, 0.5103], ["O", "2i", 0.4444, 0.1683, 0.3108], ["S", "2i", 0.3087, 0.8951, 0.7257]], "relaxed_in": "r²SCAN+rVV10", "starting_structure": "a measured one from the Crystallography Open Database"}, "ground_state": {"method": "r²SCAN+rVV10", "program": "dft", "energy_above_hull_meV_per_atom": 94, "band_gap_eV": 1.45, "magnetic_order": "ferromagnetic", "kind_of_order_is_decided_in_this_method": false}, "notes_on_the_results": {"notes": ["Both edges belong to the minority spin.", "The remaining notes are on the crystal's structure and ground state.", "The magnetic order is undecided, since the lowest states are too close to rank with confidence."]}, "run_times": {"this_property": ["HSE06 single point with band energies (56 atoms, 18 k-points, bands at 6 k-points, spin-polarised): 37 s on 32 vCPUs (AMD EPYC)."]}}